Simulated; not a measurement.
{"step": "MoOCl3* → MoOCl2* + Cl*", "covered_by": "Si*, 12 in the cell, or 10.7 a nm²", "face": "Mo(110)", "about": "Part of a network of reactions for the thermal atomic layer deposition of Mo on itself. The slab was cut from the crystal at rev-vdW-DF2's lattice (a = 3.149 Å), and is 6.7 Å thick, with its lowest 50% of atoms held. In rev-vdW-DF2's tests of this slab with Cl, CO and an adatom, a finer k-mesh than the energies' moved an energy of adsorption by up to 0.03 eV (1.5%), a wider cell (where the site was the same) by 0.02 eV (0.8%), and more held layers by 0.02 eV (0.9%), where the percentages are of those energies' mean size. ", "method": "Plane-wave PAW DFT in our DFT code. rev-vdW-DF2 made the structures and vibrations, from starts that learned potentials proposed, and r²SCAN+rVV10, optB88-vdW and RPBE are single points on those structures. optB88-vdW is close kin to rev-vdW-DF2, so their agreement shows little. RPBE has no dispersion, so it binds large fragments too weakly, to the slab and to each other. A star marks what is adsorbed. Energies are electronic, with no zero-point energy unless they say so. PET-MAD ran with D3 dispersion. The slab is Mo64, with its lowest 32 atoms held, in a cell of 1.12 nm² by 25 Å, with a dipole correction. Its k-mesh is 2×2 shifted for structures and 3×3 for energies, which are extrapolated from a Gaussian smearing of 0.2 eV. Each energy had a search for lower electronic states. rev-vdW-DF2's also tested for a magnet, and the other methods have spin only where it found one. In a bond or a structure the slab's atoms are marked (s) and the layer's (l), and z is from the slab's highest atom under the layer alone. Atoms count as bonded within 1.22 times the sum of their covalent radii plus 0.1 Å, and hollows of different stacking aren't told apart. Wavenumbers are with the slab held still, so by the reduced mass the stretch of a bond to one of its atoms is too low, by up to about half where that atom is much the lighter. The layer is held still too, so the stretch of a heavy atom's bond to one of its light atoms can be several times too low. The layer serves as the surface. Its atoms stay near their places in the lowest arrangement found in which all touch the slab, and none of the slab's moves by over about 1.8 Å. Each energy is taken against that layer alone. Whatever the equation names is added to the whole layer. Whether such a layer would form, or last at a process's temperature, isn't tested here. Each reactant and product is at its lowest found, in a cell of its own with the whole layer.", "the_layer_alone_in_rev-vdW-DF2": {"copies_by_their_bonds": {"Si to 4 Mo": 8, "Si to 3 Mo": 4}, "contacts_of_bonding_length_between_copies": {"Si–Si": 12}}, "search": "The learned potential PET-MAD began 18 scans and 40 guesses with the bonds half made, and refined the lowest. DFT tried 2 of its lowest paths, and a lower one may exist. Moves between sites are taken to be faster than the step.", "known_errors": ["Against 15 barriers of small molecules on Ru, Rh, Ir and NiAl, derived from measurements (three are those of functionals that match molecular beams, one of them RPBE), the mean absolute error was 0.41 eV (46% of the mean size) in rev-vdW-DF2, 0.50 (55%) in r²SCAN+rVV10, 0.35 (39%) in optB88-vdW and 0.16 (18%) in RPBE. On average rev-vdW-DF2 put the 7 from the gas 0.56 eV (77%) too low, the 5 splittings on the surface 0.29 eV (31%) too low and the 3 recombinations 0.28 eV (22%) too high. In rev-vdW-DF2, 29 differences between them of over 0.2 eV (0.87 on average) were 58% off, and 86% had the right sign. So rev-vdW-DF2 missed our pass mark (0.2 eV and 25%, with differences under 50% off and 85% right in sign). RPBE met it. Trends between faces are barely tested. No measured case had a halogen, a precursor or a large ligand, or was on Mo or a silicide.", "In all 26 whole reactions that were checked against tabulated enthalpies (of metal halides, carbonyls and RuO₄), all four methods put the way from the gaseous precursor to the film too far uphill, by a mean 1.6 to 1.9 eV a molecule (47% to 57% of the mean size). Their spread doesn't show this error, and how it's shared among the steps is unknown.", "That check is of clean faces. Among spectators only two values were checked, water's binding among O on Ru and CO's barrier to burning among O on Rh (with 0.44 of a layer, against the measured 0.5), and the mean absolute error was 0.18 eV (20% of the mean size) in rev-vdW-DF2, 0.33 (37%) in r²SCAN+rVV10, 0.18 (21%) in optB88-vdW and 0.27 (30%) in RPBE. These are too few for a pass.", "A lower arrangement may exist. A fragment that is no step's reactant has seldom had such a start.", "Of 161 random states and tops on covered faces, a search twice as long from another seed found one lower by over 0.1 eV for 29 (18%), by 1.12 eV at most, and only a higher one for 25. It found one for 1 of the 2 that had none.", "In 14 random cases with no spin in the narrower cells, VASP's r²SCAN+rVV10 gave the saddles' heights over their two ends within 0.008 eV of this program's on average (1.0% of their mean size), and 0.04 eV at worst."], "outcome": "The top is a saddle that was converged on DFT's forces, with a negative curvature along its mode. DFT relaxations from its two sides gave the structures before and after it. Those could stop at 0.05 eV/Å, so either may be a shelf and no true minimum.", "top_above_the_reactants_eV": {"covered": {"rev-vdW-DF2": 0.25, "r²SCAN+rVV10": 0.34, "optB88-vdW": 0.26, "RPBE": -0.1, "range": "0.44 eV, 185% of their mean size (0.09 eV without RPBE)"}, "clean": {"rev-vdW-DF2": 0.2, "r²SCAN+rVV10": 0.24, "optB88-vdW": 0.18, "RPBE": 0.17}}, "top_above_the_free_molecule_eV": {"covered": {"rev-vdW-DF2": -2.14, "r²SCAN+rVV10": -2.47, "optB88-vdW": -2.13, "RPBE": -0.75, "range": "1.72 eV, 92% of their mean size (0.34 eV without RPBE)", "signs": "agree"}, "clean": {"rev-vdW-DF2": -5.16, "r²SCAN+rVV10": -5.58, "optB88-vdW": -5.1, "RPBE": -3.01}}, "rise_of_the_top_from_the_clean_face_eV": {"rev-vdW-DF2": 3.02, "r²SCAN+rVV10": 3.1, "optB88-vdW": 2.97, "RPBE": 2.25, "range": "0.85 eV, 30% of their mean size (0.13 eV without RPBE)", "signs": "agree"}, "rates": {"about": "By transition-state theory, at kT/h over the highest in free energy of the top and the two sides, with no tunnelling, diffusion or count of equivalent paths. Where two fragments meet, a constant is per site, and is to be multiplied by both coverages. The adsorbate's atoms vibrate harmonically on a rigid slab, with imaginary modes and those under 50 cm⁻¹ raised to that, which understates the entropy of what is loosely bound. They leave out the layer's own vibrations and the entropy of its arrangements. The products apart have no energy here, so no rise to them is counted.", "°C": [200, 300, 400], "forward": {"rev-vdW-DF2_zero_point_change_to_the_top_eV": 0.0, "rev-vdW-DF2_prefactor_over_the_top_at_300_°C_per_s": "9.6e+12", "log10_rate_constant_per_s": {"rev-vdW-DF2": [10.3, 10.8, 11.1], "r²SCAN+rVV10": [9.4, 10.0, 10.5], "optB88-vdW": [10.2, 10.7, 11.1], "RPBE": [13.0, 13.1, 13.1], "range": [3.6, 3.1, 2.6], "range_without_RPBE": [0.9, 0.8, 0.6]}}, "from_the_gas": {"about": "Of an ideal gas that is trapped at every collision, and then either leaves or takes this step, on 15 sites a nm².", "collisions_per_site_and_s_at_10_Pa": [5500.0, 5000.0, 4600.0], "log10_chance_per_collision": {"rev-vdW-DF2": [0.0, 0.0, 0.0], "r²SCAN+rVV10": [0.0, 0.0, 0.0], "optB88-vdW": [0.0, 0.0, 0.0], "RPBE": [-0.4, -1.1, -1.7], "range": [0.4, 1.1, 1.7], "range_without_RPBE": [0.0, 0.0, 0.0]}}}, "in_rev-vdW-DF2": {"apart": {"MoOCl3*": "Mo to 3 Mo and 3 Si; Cl to 1 Si (×2); O to 2 Mo and 1 Si"}, "along_the_path": {"before": {"eV_against_the_top_on_the_structures_mesh": -0.16, "parting_Mo1–Cl2_Å": 2.37, "bonded": "Mo to 3 Si; O to 1 Si"}, "top": {"eV_against_the_top_on_the_structures_mesh": 0.0, "parting_Mo1–Cl2_Å": 2.72, "bonded": "Mo to 3 Si; Cl to 1 Si; O to 1 Si"}, "after": {"eV_against_the_top_on_the_structures_mesh": -0.72, "parting_Mo1–Cl2_Å": 4.56, "bonded": "Mo to 3 Si; Cl to 1 Si; O to 1 Si"}}, "at_the_top": {"bonds_to_the_slab_Å": {"Mo1–Si(l)": [2.45, 2.52, 2.9], "Cl2–Si(l)": [2.52], "O5–Si(l)": [1.65]}, "own_bonds_Å": {"Mo1–Cl2": 2.72, "Mo1–Cl3": 2.31, "Mo1–Cl4": 2.28, "Mo1–O5": 1.95}, "bader_charge_e": -1.48, "bader_charges_e": {"Mo1": 1.33, "Cl2": -0.54, "Cl3": -0.48, "Cl4": -0.46, "O5": -1.33}, "work_function_eV": {"the_layer_alone": 5.19, "with_it": 5.49}, "moment_of_the_cell_μB": 0.35, "wavenumbers_cm-1": "63i 41 60 74 80 97 134 142 176 223 240 343 379 528 629", "structure_Å": "Mo1 0.00 0.00 3.79; Cl2 1.04 -2.50 4.01; Cl3 -1.29 1.85 4.30; Cl4 1.68 0.47 5.25; O5 -1.58 -1.08 3.44; Si(l) 1.15 -0.85 1.79; Si(l) 0.56 1.55 1.89; Si(l) -1.88 -1.00 1.82; Si(l) 1.87 -3.49 1.84"}}, "notes": ["Where a top lies below the reactants or the products, the barrier is only the rise to the higher of those."], "doubts": ["Some of these results are doubtful; see the notes after them."], "notes_on_the_results": {"doubts": ["MoOCl3* moves an atom of the slab or the layer by 0.96 Å, so it doesn't simply lie on the face as that was cut.", "In rev-vdW-DF2 1 of 5 starts of MoOCl3* on the clean face didn't stay as they were. The lowest of those became MoOCl2* + Cl*, 0.23 eV below the given state, which may be short-lived.", "On PET-MAD 60 of 64 starts of MoOCl3* on the clean face broke up, so it may split as it lands. Its state is only the lowest that stayed whole."]}, "run_times": ["a search for a fragment's layers with the learned potential PET-MAD (89 atoms): 1,412 s on 16 vCPUs (AMD EPYC).", "anneals by molecular dynamics, and relaxations with a learned potential, and not DFT (76 atoms): 113 s on one shared H100.", "relaxations with a learned potential, and not DFT (76 atoms): 1 s on one shared H100.", "rev-vdW-DF2 relaxation of a slab in our DFT code, 5 runs (76 atoms): 47 to 68 s each on 16 vCPUs (AMD EPYC).", "rev-vdW-DF2 single point on a slab in our DFT code, with a search for lower electronic states, 4 runs (76 to 81 atoms): 22 to 733 s each on 16 vCPUs (AMD EPYC).", "a search for a fragment's poses with the learned potential PET-MAD (81 atoms): 1,439 s on 16 vCPUs (Intel Xeon).", "a search for a step's saddles with the learned potential PET-MAD (81 atoms): 1,107 s on 16 vCPUs (AMD EPYC).", "rev-vdW-DF2 search for a saddle and its ends in our DFT code, with the learned potential PET-MAD choosing the steps (81 atoms): 2,710 s on 16 vCPUs (Intel Xeon).", "r²SCAN+rVV10 single point on a slab in our DFT code, with a search for lower electronic states, 2 runs (76 to 81 atoms): 166 to 463 s each on 16 vCPUs (AMD EPYC).", "optB88-vdW single point on a slab in our DFT code, with a search for lower electronic states, 2 runs (76 to 81 atoms): 41 to 788 s each on 16 vCPUs (AMD EPYC, Intel Xeon).", "RPBE single point on a slab in our DFT code, with a search for lower electronic states, 2 runs (76 to 81 atoms): 73 to 246 s each on 16 vCPUs (AMD EPYC, Intel Xeon).", "rev-vdW-DF2 force constants of an adsorbate by finite differences in our DFT code (81 atoms): 825 s on 16 vCPUs (Intel Xeon)."]}